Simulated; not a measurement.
{"formula": "TaBS", "space_group": "R-3m", "property": "band gap", "method": {"name": "HSE06, without phonons or spin–orbit coupling, but for the values that name the coupling", "program": "dft", "known_error": "In our tests HSE06 closed several narrow gaps, of up to 0.3 eV, and an optical one of 0.75 eV. A zero can also be false where the real crystal has a lower symmetry."}, "notes": ["The calculation keeps the crystal's symmetry, so it could miss a gap that needs orbitals or charges to order, or atoms to pair."], "caution": "The crystal's structure or ground state is in some doubt; see the notes after the results.", "structure": {"cell": {"a": 3.196, "c": 28.48}, "sites": [["Ta", "6c", 0, 0, 0.0551], ["B", "6c", 0, 0, 0.3337], ["S", "6c", 0, 0, 0.2211]], "relaxed_in": "r²SCAN+rVV10", "starting_structure": "a calculated one from the Open Quantum Materials Database"}, "values": {"band_gap_eV": 0.0, "band_gap_with_spin_orbit_eV": 0.0}, "ground_state": {"method": "r²SCAN+rVV10", "program": "dft", "energy_above_hull_meV_per_atom": 17, "band_gap_eV": 0.0, "band_gap_with_spin_orbit_eV": 0.0, "magnetic_order": "none"}, "notes_on_the_results": {"notes": ["When HSE06 is made self-consistent with spin–orbit coupling, there is still no gap.", "The remaining notes are on the crystal's structure and ground state.", "The crystal lies 17 meV per atom above another structure of this formula, one from our own calculations in space group R3m."]}, "run_times": {"this_property": ["HSE06 single point with band energies (6 atoms, 196 k-points, bands at 5 k-points): 13 s on 16 vCPUs (AMD EPYC).", "HSE06 single point (6 atoms, 196 k-points): 8 s on 16 vCPUs (AMD EPYC).", "r²SCAN+SOC single point with band energies (6 atoms, 432 k-points, with a search for the band edges over many further k-points): 8 s on 16 vCPUs (AMD EPYC).", "HSE06+SOC single point with band energies (6 atoms, 196 k-points, bands at 2 k-points): 83 s on 16 vCPUs (AMD EPYC).", "r²SCAN single point, 2 runs (6 atoms): 6 s (98 k-points) and 11 s (1,024 k-points) on 4 vCPUs (AMD EPYC).", "r²SCAN single point with band energies (6 atoms, 675 k-points, bands at 276 k-points): 16 s on 4 vCPUs (AMD EPYC).", "Together these used 32 vCPU-minutes."]}}